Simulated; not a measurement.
{"series": "Ions by the loss of NH2 from Nb(NH2)ₙ, in the gas", "what_changes": "the number of NH2 ligands, n", "about": "These values are gathered from the members' own records, and the series may have further members that aren't given here. A pair of members is compared in the methods that have both. The methods disagree on it if two put it in opposite orders, each by more than any stated margin, and it's otherwise too close to tell if one is within that margin. Signs are counted likewise. A percentage is null where the mean size is within the margin. Agreement between methods doesn't show that they're right.", "quantities": [{"quantity": "the threshold at 0 K of dissociative attachment, with the electron on what is lost, in eV", "methods_and_checks": ["A threshold is the least energy that an electron has to bring for the parts at rest, with no barrier or resonance calculated, and a negative one means that the step gives out energy. Single points in PySCF, in a triple-zeta basis with diffuse functions (quadruple zeta for CCSD(T)), on ωB97X-D3(BJ) structures, with a shared spin–orbit shift and, unless the value is vertical, zero-point energy. A member may never have been made. Each ion has the lowest form that any start reached. Other isomers weren't searched for, and may lie lower. Thresholds of attachment aren't checked against measurements."], "members": [{"member": "e⁻ + Nb(NH2) → Nb + NH2⁻", "ωB97M-V": 3.17, "PBE0-D3(BJ)": 3.25, "r²SCAN-D4": 3.23, "B2GP-PLYP-D3(BJ)": 3.27, "CCSD(T)": 3.19}, {"member": "e⁻ + Nb(NH2)2 → Nb(NH2) + NH2⁻", "ωB97M-V": 3.34, "PBE0-D3(BJ)": 3.33, "r²SCAN-D4": 3.28, "B2GP-PLYP-D3(BJ)": 3.43, "CCSD(T)": 3.36}, {"member": "e⁻ + Nb(NH2)3 → Nb(NH2)2 + NH2⁻", "ωB97M-V": 3.24, "PBE0-D3(BJ)": 3.27, "r²SCAN-D4": 3.23, "B2GP-PLYP-D3(BJ)": 3.28, "CCSD(T)": 3.21}, {"member": "e⁻ + Nb(NH2)4 → Nb(NH2)3 + NH2⁻", "ωB97M-V": 3.3, "PBE0-D3(BJ)": 3.33, "r²SCAN-D4": 3.28, "B2GP-PLYP-D3(BJ)": 3.35, "CCSD(T)": 3.25}, {"member": "e⁻ + Nb(NH2)5 → Nb(NH2)4 + NH2⁻", "ωB97M-V": 2.02, "PBE0-D3(BJ)": 2.11, "r²SCAN-D4": 2.25, "B2GP-PLYP-D3(BJ)": 2.19, "CCSD(T)": 2.14}], "agreement": {"margin": 0.05, "all methods": {"on_each_member's_sign": {"agree": 5, "disagree": 0}, "on_each_pair's_order": {"agree": 4, "disagree": 0, "too_close_to_tell": 6}}, "PBE0-D3(BJ) against ωB97M-V": {"on_each_member's_sign": {"agree": 5, "disagree": 0}, "on_each_pair's_order": {"agree": 8, "disagree": 0, "too_close_to_tell": 2}, "mean_difference": 0.044, "mean_absolute_difference_as_percent_of_the_mean_size": 1.6, "mean_absolute_difference_in_changes_between_members_as_percent_of_their_mean_size": 9.0}, "r²SCAN-D4 against ωB97M-V": {"on_each_member's_sign": {"agree": 5, "disagree": 0}, "on_each_pair's_order": {"agree": 4, "disagree": 0, "too_close_to_tell": 6}, "mean_difference": 0.04, "mean_absolute_difference_as_percent_of_the_mean_size": 2.5, "mean_absolute_difference_in_changes_between_members_as_percent_of_their_mean_size": 23.8}, "B2GP-PLYP-D3(BJ) against ωB97M-V": {"on_each_member's_sign": {"agree": 5, "disagree": 0}, "on_each_pair's_order": {"agree": 8, "disagree": 0, "too_close_to_tell": 2}, "mean_difference": 0.09, "mean_absolute_difference_as_percent_of_the_mean_size": 3.0, "mean_absolute_difference_in_changes_between_members_as_percent_of_their_mean_size": 11.2}, "CCSD(T) against ωB97M-V": {"on_each_member's_sign": {"agree": 5, "disagree": 0}, "on_each_pair's_order": {"agree": 7, "disagree": 0, "too_close_to_tell": 3}, "mean_difference": 0.016, "mean_absolute_difference_as_percent_of_the_mean_size": 1.6, "mean_absolute_difference_in_changes_between_members_as_percent_of_their_mean_size": 14.1}}}, {"quantity": "the threshold at 0 K of dissociative ionisation, in eV", "methods_and_checks": ["A threshold is the least energy that an electron has to bring for the parts at rest, with no barrier or resonance calculated, and a negative one means that the step gives out energy. Single points in PySCF, in a triple-zeta basis with diffuse functions (quadruple zeta for CCSD(T)), on ωB97X-D3(BJ) structures, with a shared spin–orbit shift and, unless the value is vertical, zero-point energy. A member may never have been made. Each ion has the lowest form that any start reached. Other isomers weren't searched for, and may lie lower. The check that follows covers only the members that are marked as within it. On 16 measured thresholds of dissociative ionisation (of halomethanes, three hydrides and three carbonyls), ωB97M-V is off by a mean of 0.25 eV (2.1%), which passes the limit of 3% that was set beforehand, as do its trends."], "members": [{"member": "e⁻ + Nb(NH2) → Nb⁺ + NH2 + 2 e⁻", "note": "One determinant may give only part of the spin–orbit lowering of the free Nb⁺, so thresholds that produce it may be too high.", "ωB97M-V": 10.42, "PBE0-D3(BJ)": 10.67, "r²SCAN-D4": 10.83, "B2GP-PLYP-D3(BJ)": 10.58, "CCSD(T)": 10.67}, {"member": "e⁻ + Nb(NH2)2 → Nb(NH2)⁺ + NH2 + 2 e⁻", "ωB97M-V": 10.45, "PBE0-D3(BJ)": 10.51, "r²SCAN-D4": 10.57, "B2GP-PLYP-D3(BJ)": 10.58, "CCSD(T)": 10.7}, {"member": "e⁻ + Nb(NH2)3 → Nb(NH2)2⁺ + NH2 + 2 e⁻", "ωB97M-V": 10.24, "PBE0-D3(BJ)": 10.13, "r²SCAN-D4": 10.04, "B2GP-PLYP-D3(BJ)": 10.21, "CCSD(T)": 10.3}, {"member": "e⁻ + Nb(NH2)4 → Nb(NH2)3⁺ + NH2 + 2 e⁻", "ωB97M-V": 9.76, "PBE0-D3(BJ)": 9.6, "r²SCAN-D4": 9.44, "B2GP-PLYP-D3(BJ)": 9.67, "CCSD(T)": 9.72}, {"member": "e⁻ + Nb(NH2)5 → Nb(NH2)4⁺ + NH2 + 2 e⁻", "ωB97M-V": 8.4, "PBE0-D3(BJ)": 8.26, "r²SCAN-D4": 8.24, "B2GP-PLYP-D3(BJ)": 8.39, "CCSD(T)": 8.5}], "agreement": {"margin": 0.05, "all methods": {"on_each_member's_sign": {"agree": 5, "disagree": 0}, "on_each_pair's_order": {"agree": 9, "disagree": 0, "too_close_to_tell": 1}}, "PBE0-D3(BJ) against ωB97M-V": {"on_each_member's_sign": {"agree": 5, "disagree": 0}, "on_each_pair's_order": {"agree": 9, "disagree": 0, "too_close_to_tell": 1}, "mean_difference": -0.02, "mean_absolute_difference_as_percent_of_the_mean_size": 1.5, "mean_absolute_difference_in_changes_between_members_as_percent_of_their_mean_size": 21.4}, "r²SCAN-D4 against ωB97M-V": {"on_each_member's_sign": {"agree": 5, "disagree": 0}, "on_each_pair's_order": {"agree": 9, "disagree": 0, "too_close_to_tell": 1}, "mean_difference": -0.03, "mean_absolute_difference_as_percent_of_the_mean_size": 2.5, "mean_absolute_difference_in_changes_between_members_as_percent_of_their_mean_size": 37.4}, "B2GP-PLYP-D3(BJ) against ωB97M-V": {"on_each_member's_sign": {"agree": 5, "disagree": 0}, "on_each_pair's_order": {"agree": 9, "disagree": 0, "too_close_to_tell": 1}, "mean_difference": 0.032, "mean_absolute_difference_as_percent_of_the_mean_size": 0.9, "mean_absolute_difference_in_changes_between_members_as_percent_of_their_mean_size": 13.9}, "CCSD(T) against ωB97M-V": {"on_each_member's_sign": {"agree": 5, "disagree": 0}, "on_each_pair's_order": {"agree": 9, "disagree": 0, "too_close_to_tell": 1}, "mean_difference": 0.124, "mean_absolute_difference_as_percent_of_the_mean_size": 1.4, "mean_absolute_difference_in_changes_between_members_as_percent_of_their_mean_size": 16.2}}}, {"quantity": "the threshold at 0 K of dissociative attachment, with the electron on what remains, in eV", "methods_and_checks": ["A threshold is the least energy that an electron has to bring for the parts at rest, with no barrier or resonance calculated, and a negative one means that the step gives out energy. Single points in PySCF, in a triple-zeta basis with diffuse functions (quadruple zeta for CCSD(T)), on ωB97X-D3(BJ) structures, with a shared spin–orbit shift and, unless the value is vertical, zero-point energy. A member may never have been made. Each ion has the lowest form that any start reached. Other isomers weren't searched for, and may lie lower. Thresholds of attachment aren't checked against measurements."], "members": [{"member": "e⁻ + Nb(NH2) → Nb⁻ + NH2", "note": "One determinant may give only part of the spin–orbit lowering of the free Nb⁻, so thresholds that produce it may be too high.", "ωB97M-V": 3.13, "PBE0-D3(BJ)": 3.3, "r²SCAN-D4": 3.29, "B2GP-PLYP-D3(BJ)": 3.23, "CCSD(T)": 3.06}, {"member": "e⁻ + Nb(NH2)2 → Nb(NH2)⁻ + NH2", "note": "In the reference determinant of B2GP-PLYP-D3(BJ), Nb(NH2)⁻ is a mixture of spins (⟨S²⟩ is 4.11, against 3.75 for a pure quartet), which makes B2GP-PLYP-D3(BJ) less sure.", "ωB97M-V": 3.43, "PBE0-D3(BJ)": 3.48, "r²SCAN-D4": 3.45, "B2GP-PLYP-D3(BJ)": 3.56, "CCSD(T)": 3.35}, {"member": "e⁻ + Nb(NH2)3 → Nb(NH2)2⁻ + NH2", "note": "In the reference determinant of CCSD(T), Nb(NH2)2⁻ is a mixture of spins (⟨S²⟩ is 2.28, against 2.00 for a pure triplet), which makes CCSD(T) and B2GP-PLYP-D3(BJ) less sure.", "ωB97M-V": 3.45, "PBE0-D3(BJ)": 3.53, "r²SCAN-D4": 3.53, "B2GP-PLYP-D3(BJ)": 3.59, "CCSD(T)": 3.39}, {"member": "e⁻ + Nb(NH2)4 → Nb(NH2)3⁻ + NH2", "note": "The doublet of Nb(NH2)3⁻ lies too close to its quartet to be sure of its spin.", "ωB97M-V": 3.83, "PBE0-D3(BJ)": 3.7, "r²SCAN-D4": 3.68, "B2GP-PLYP-D3(BJ)": 3.86, "CCSD(T)": 3.75}, {"member": "e⁻ + Nb(NH2)5 → Nb(NH2)4⁻ + NH2", "note": "The methods disagree on the spin of Nb(NH2)4⁻: the singlet is lower in B2GP-PLYP-D3(BJ), by up to 0.03 eV. The relaxed Nb(NH2)4⁻ is taken as the triplet in every method.", "ωB97M-V": 3.03, "PBE0-D3(BJ)": 3.08, "r²SCAN-D4": 3.15, "B2GP-PLYP-D3(BJ)": 3.25, "CCSD(T)": 3.14}], "agreement": {"margin": 0.05, "all methods": {"on_each_member's_sign": {"agree": 5, "disagree": 0}, "on_each_pair's_order": {"agree": 8, "disagree": 1, "too_close_to_tell": 1}}, "PBE0-D3(BJ) against ωB97M-V": {"on_each_member's_sign": {"agree": 5, "disagree": 0}, "on_each_pair's_order": {"agree": 9, "disagree": 0, "too_close_to_tell": 1}, "mean_difference": 0.044, "mean_absolute_difference_as_percent_of_the_mean_size": 2.8, "mean_absolute_difference_in_changes_between_members_as_percent_of_their_mean_size": 32.8}, "r²SCAN-D4 against ωB97M-V": {"on_each_member's_sign": {"agree": 5, "disagree": 0}, "on_each_pair's_order": {"agree": 9, "disagree": 0, "too_close_to_tell": 1}, "mean_difference": 0.046, "mean_absolute_difference_as_percent_of_the_mean_size": 3.1, "mean_absolute_difference_in_changes_between_members_as_percent_of_their_mean_size": 37.5}, "B2GP-PLYP-D3(BJ) against ωB97M-V": {"on_each_member's_sign": {"agree": 5, "disagree": 0}, "on_each_pair's_order": {"agree": 8, "disagree": 0, "too_close_to_tell": 2}, "mean_difference": 0.124, "mean_absolute_difference_as_percent_of_the_mean_size": 3.7, "mean_absolute_difference_in_changes_between_members_as_percent_of_their_mean_size": 21.9}, "CCSD(T) against ωB97M-V": {"on_each_member's_sign": {"agree": 5, "disagree": 0}, "on_each_pair's_order": {"agree": 8, "disagree": 1, "too_close_to_tell": 1}, "mean_difference": -0.036, "mean_absolute_difference_as_percent_of_the_mean_size": 2.4, "mean_absolute_difference_in_changes_between_members_as_percent_of_their_mean_size": 20.8}}}]}